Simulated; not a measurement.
{"material": "amorphous Sc₁O₁.₀₉N₀.₂₇ on Si", "family": "amorphous insulators on silicon, germanium and other cubic channels", "design": {"channel": "Si", "host": "Sc", "guest": null, "share": 0.4, "nitrogen": 0.2}, "what": "one periodic stack of amorphous Sc₁O₁.₀₉N₀.₂₇ and Si(001), with two interfaces", "formula": "Sc51N17O67Si88", "method": "A stack is periodic, with two abrupt interfaces on Si(001), and has no native oxide, interlayer, hydrogen or fixed charge. The insulator has just enough extra anions to take the electrons of the faces' cut bonds. The insulator was melted and quenched between the faces by the learned potential PET-MAD, with every mass set to 25 u, under restraints that keep the channel whole, its back bonds free of anions, the anions apart and the film unpolarised. Then r²SCAN relaxed it for up to about eight steps at one k-point, with the channel's inner planes held, and lined up the two sides by the potentials at their atoms. The insulator's edges are medians over 6 cells of the glass alone, which PET-MAD quenched and r²SCAN relaxed. They are from PBE0 with 1/ε∞ of exact exchange, in one snapshot of PET-MAD's zero-point and 300 K vibrations. The channel's edges are HSE06's at r²SCAN's lattice, with the valence edge raised as spin–orbit coupling raises r²SCAN's. The code is our DFT code, but for the channel's lattice and spin–orbit shift and the glass's ε∞, which are VASP's.", "check_against_measurements": {"summary": "This method failed its check, against internal photoemission from one group on 12 channels and photoemission from seven groups on silicon. Between channels, a change in the insulator's conduction edge over the channel's valence edge was 0.68 eV off (root mean square), where 0.5 was allowed and predicting no change gives 0.70. A change of insulator was 0.69 eV off for electrons, against 0.64, and 0.87 for holes, against 0.92. Without silica, both were about twice as far off as predicting no change. Against internal photoemission, the conduction edges of insulators other than silica lay 0.5 eV too low on silicon, on average, and 0.5 eV too high on germanium. Barriers for holes were 0.7 eV too high on average, and Al₂O₃'s and HfO₂'s on silicon 0.9 to 2.3 eV too high. Nine of the alloy channels weren't compared, SiGe among them. The channel's gap, which the barrier for electrons subtracts, is unchecked, as are the density, the permittivity and the bonds.", "properties": {}}, "caveats": ["The potential feels no long-range field, and it sets where the ions near the interface end up, and so the interface's dipole. Melting eight pairs again in r²SCAN moved their mean barriers by up to 0.7 eV, and the standard errors leave that out.", "A stack has a gap if r²SCAN gives it over 0.3 eV at its one k-point. The others are averaged in, and the mean is unsound if they are the majority.", "By our own rule, a cell is partly crystallised if its cations' strongest Bragg peak is over half a perfect crystal's. Glassy ones have 0.15 to 0.4 of it, and some lie between.", "The hybrid's gaps of these glasses can miss those of real films by about 2 eV either way. Silica's is 9.9 eV against a measured 8.9 (Afanas'ev and Stesmans, 2000)."], "against_photoemission": "This very pair wasn't compared. In the check's Sc₂O₃ on Si, the insulator's conduction edge over the channel's valence edge is 0.33 eV below one group's measured value, and the barrier for holes is 0.51 eV above what follows from that group's gap of the insulator. Nitrogen moves the valence edge, and this design may miss by another amount.", "this_stack": {"electron_barrier_ev": 0.819, "hole_barrier_ev": 2.322, "r2scan_gap_at_one_k_point_ev": 1.029}, "mean_of_all_stacks": {"electron_barrier_ev": 1.102, "hole_barrier_ev": 2.039, "percent_with_a_gap": 90.0}, "partly_crystallised": false, "strongest_bragg_peak_of_the_cations": 0.405, "mean_atom_of_the_channel_faces": {"bonds_to_insulator_anions": 2.0, "bonds_to_insulator_cations": 0.062, "bonds_along_the_face": 0.0, "share_with_under_four_bonds": 0.0}, "largest_force_left_ev_angstrom": 0.054, "quench_ps": 13.8, "structure_from_learned_potential": {"lattice_angstrom": [[10.88, 0.0, 0.0], [0.0, 10.88, 0.0], [0.0, 0.0, 30.278]], "sites_fractional": [["Si", 0.977, 0.0023, 0.4514], ["Si", 0.2724, 0.2647, 0.4575], ["Si", 0.024, 0.5381, 0.4475], ["Si", 0.2469, 0.7292, 0.4555], ["Si", 0.5279, 0.0273, 0.4501], ["Si", 0.7308, 0.2371, 0.4475], ["Si", 0.4896, 0.4675, 0.4488], ["Si", 0.7866, 0.7917, 0.4544], ["Si", 0.1268, 0.3741, 0.4106], ["Si", 0.3765, 0.1284, 0.4071], ["Si", 0.1311, 0.8829, 0.4116], ["Si", 0.3836, 0.6234, 0.4077], ["Si", 0.6275, 0.3739, 0.4006], ["Si", 0.8709, 0.1272, 0.4023], ["Si", 0.6347, 0.8812, 0.4068], ["Si", 0.8812, 0.6442, 0.4035], ["Si", 0.0031, 0.2539, 0.3614], ["Si", 0.2518, 0.0016, 0.3622], ["Si", 0.0111, 0.761, 0.3599], ["Si", 0.2516, 0.4995, 0.3621], ["Si", 0.498, 0.2493, 0.3585], ["Si", 0.7498, 0.0012, 0.358], ["Si", 0.5055, 0.7527, 0.3622], ["Si", 0.7556, 0.5076, 0.36], ["Si", 0.125, 0.125, 0.3144], ["Si", 0.375, 0.375, 0.3144], ["Si", 0.125, 0.625, 0.3144], ["Si", 0.375, 0.875, 0.3144], ["Si", 0.625, 0.125, 0.3144], ["Si", 0.875, 0.375, 0.3144], ["Si", 0.625, 0.625, 0.3144], ["Si", 0.875, 0.875, 0.3144], ["Si", 0.0, 0.0, 0.2695], ["Si", 0.25, 0.25, 0.2695], ["Si", 0.0, 0.5, 0.2695], ["Si", 0.25, 0.75, 0.2695], ["Si", 0.5, 0.0, 0.2695], ["Si", 0.75, 0.25, 0.2695], ["Si", 0.5, 0.5, 0.2695], ["Si", 0.75, 0.75, 0.2695], ["Si", 0.125, 0.375, 0.2246], ["Si", 0.375, 0.125, 0.2246], ["Si", 0.125, 0.875, 0.2246], ["Si", 0.375, 0.625, 0.2246], ["Si", 0.625, 0.375, 0.2246], ["Si", 0.875, 0.125, 0.2246], ["Si", 0.625, 0.875, 0.2246], ["Si", 0.875, 0.625, 0.2246], ["Si", 0.0, 0.25, 0.1797], ["Si", 0.25, 0.0, 0.1797], ["Si", 0.0, 0.75, 0.1797], ["Si", 0.25, 0.5, 0.1797], ["Si", 0.5, 0.25, 0.1797], ["Si", 0.75, 0.0, 0.1797], ["Si", 0.5, 0.75, 0.1797], ["Si", 0.75, 0.5, 0.1797], ["Si", 0.125, 0.125, 0.1347], ["Si", 0.375, 0.375, 0.1347], ["Si", 0.125, 0.625, 0.1347], ["Si", 0.375, 0.875, 0.1347], ["Si", 0.625, 0.125, 0.1347], ["Si", 0.875, 0.375, 0.1347], ["Si", 0.625, 0.625, 0.1347], ["Si", 0.875, 0.875, 0.1347], ["Si", 0.0007, 0.9983, 0.087], ["Si", 0.2503, 0.2523, 0.0887], ["Si", 0.0052, 0.4976, 0.0882], ["Si", 0.2492, 0.7522, 0.0889], ["Si", 0.5028, 0.9959, 0.0916], ["Si", 0.7472, 0.2524, 0.0901], ["Si", 0.5, 0.5012, 0.0859], ["Si", 0.7539, 0.7453, 0.0884], ["Si", 0.1305, 0.3744, 0.0401], ["Si", 0.3822, 0.1238, 0.0481], ["Si", 0.1375, 0.8807, 0.0403], ["Si", 0.3619, 0.6244, 0.0414], ["Si", 0.6401, 0.3817, 0.0402], ["Si", 0.8611, 0.1208, 0.0449], ["Si", 0.6197, 0.8672, 0.0459], ["Si", 0.8851, 0.6255, 0.0424], ["Si", 0.9812, 0.2545, 0.0034], ["Si", 0.2983, 0.9896, 0.9957], ["Si", 0.0239, 0.7406, 0.996], ["Si", 0.2156, 0.5259, 0.9875], ["Si", 0.5217, 0.23, 0.0042], ["Si", 0.7125, 0.0109, 0.9987], ["Si", 0.476, 0.7684, 0.9989], ["Si", 0.8007, 0.4805, 0.9906], ["Sc", 0.1528, 0.8134, 0.5704], ["Sc", 0.7919, 0.6807, 0.7417], ["Sc", 0.9515, 0.9372, 0.7407], ["O", 0.1246, 0.2729, 0.8071], ["N", 0.8091, 0.2876, 0.6391], ["O", 0.1189, 0.7775, 0.6364], ["O", 0.5739, 0.9308, 0.5841], ["O", 0.1841, 0.6274, 0.706], ["O", 0.0062, 0.3582, 0.7082], ["O", 0.4449, 0.3017, 0.9655], ["N", 0.9072, 0.3678, 0.9723], ["O", 0.9547, 0.7547, 0.5681], ["N", 0.96, 0.5515, 0.6339], ["Sc", 0.0701, 0.1605, 0.5439], ["Sc", 0.3251, 0.6095, 0.7676], ["Sc", 0.232, 0.18, 0.665], ["Sc", 0.4676, 0.8398, 0.541], ["O", 0.498, 0.6599, 0.5679], ["O", 0.3406, 0.5839, 0.6261], ["O", 0.2965, 0.0088, 0.6742], ["Sc", 0.9466, 0.2289, 0.911], ["N", 0.9258, 0.398, 0.8745], ["Sc", 0.9208, 0.7564, 0.6366], ["Sc", 0.7245, 0.3965, 0.8983], ["Sc", 0.9483, 0.7103, 0.8319], ["O", 0.1472, 0.261, 0.8943], ["O", 0.9141, 0.1003, 0.7067], ["O", 0.3853, 0.4153, 0.5619], ["Sc", 0.0607, 0.5197, 0.7376], ["O", 0.3244, 0.7955, 0.7505], ["O", 0.7303, 0.9451, 0.9499], ["O", 0.8858, 0.1208, 0.565], ["O", 0.9976, 0.0552, 0.886], ["N", 0.4922, 0.8372, 0.6649], ["Sc", 0.025, 0.2096, 0.7549], ["Sc", 0.3299, 0.5912, 0.5538], ["Sc", 0.4693, 0.057, 0.8228], ["Sc", 0.7599, 0.5242, 0.4945], ["O", 0.3273, 0.8805, 0.5819], ["O", 0.1941, 0.3879, 0.6458], ["O", 0.6399, 0.2634, 0.7266], ["Sc", 0.3068, 0.3095, 0.783], ["N", 0.2883, 0.0206, 0.8305], ["O", 0.4805, 0.6185, 0.7105], ["O", 0.6743, 0.4004, 0.8295], ["O", 0.997, 0.3478, 0.5667], ["Sc", 0.4884, 0.1464, 0.72], ["O", 0.0613, 0.047, 0.7841], ["N", 0.922, 0.5871, 0.779], ["O", 0.465, 0.9913, 0.7562], ["O", 0.4773, 0.2139, 0.7869], ["Sc", 0.6631, 0.8933, 0.638], ["Sc", 0.4198, 0.2352, 0.5482], ["O", 0.0772, 0.9725, 0.5565], ["N", 0.8803, 0.9006, 0.4782], ["O", 0.9495, 0.5198, 0.494], ["O", 0.7134, 0.7009, 0.6381], ["O", 0.968, 0.8327, 0.9583], ["O", 0.1945, 0.4783, 0.7793], ["O", 0.3338, 0.3536, 0.8505], ["O", 0.0207, 0.1476, 0.9671], ["N", 0.0743, 0.6051, 0.8694], ["Sc", 0.8553, 0.4313, 0.8127], ["O", 0.8788, 0.7942, 0.7018], ["O", 0.0291, 0.1087, 0.4842], ["N", 0.7733, 0.5539, 0.9408], ["O", 0.4404, 0.4545, 0.7727], ["O", 0.5457, 0.4552, 0.9011], ["Sc", 0.6774, 0.2321, 0.7961], ["Sc", 0.2493, 0.9874, 0.764], ["Sc", 0.0094, 0.3536, 0.6344], ["Sc", 0.1309, 0.4131, 0.8528], ["O", 0.3581, 0.1882, 0.6087], ["O", 0.3858, 0.3668, 0.4665], ["Sc", 0.3696, 0.3973, 0.6302], ["Sc", 0.5084, 0.6619, 0.6422], ["Sc", 0.5, 0.8151, 0.7322], ["O", 0.6453, 0.7675, 0.7707], ["O", 0.6115, 0.121, 0.9813], ["N", 0.1039, 0.6253, 0.9686], ["N", 0.5704, 0.8873, 0.8799], ["Sc", 0.1281, 0.1099, 0.8431], ["O", 0.5707, 0.463, 0.6361], ["O", 0.3574, 0.6201, 0.8363], ["N", 0.5987, 0.2748, 0.569], ["O", 0.5656, 0.4992, 0.4943], ["O", 0.8446, 0.9302, 0.621], ["O", 0.2496, 0.2179, 0.509], ["O", 0.6253, 0.1382, 0.465], ["Sc", 0.8146, 0.3164, 0.7113], ["O", 0.7904, 0.7423, 0.8662], ["O", 0.1387, 0.6258, 0.463], ["Sc", 0.9706, 0.5521, 0.5609], ["Sc", 0.6147, 0.2528, 0.6354], ["O", 0.1543, 0.6106, 0.5697], ["Sc", 0.7022, 0.8673, 0.825], ["Sc", 0.9002, 0.104, 0.6383], ["O", 0.7365, 0.4994, 0.7091], ["Sc", 0.2356, 0.8171, 0.6881], ["N", 0.398, 0.8846, 0.974], ["Sc", 0.3698, 0.9418, 0.905], ["Sc", 0.6391, 0.0656, 0.9033], ["O", 0.875, 0.847, 0.7923], ["Sc", 0.682, 0.7709, 0.9204], ["O", 0.5793, 0.0811, 0.6606], ["Sc", 0.7676, 0.5193, 0.6361], ["O", 0.4711, 0.9709, 0.4949], ["O", 0.2071, 0.8481, 0.9047], ["N", 0.8543, 0.2756, 0.7771], ["O", 0.7252, 0.7057, 0.492], ["O", 0.6689, 0.0654, 0.8271], ["Sc", 0.0749, 0.9701, 0.936], ["O", 0.0721, 0.1686, 0.6318], ["O", 0.4608, 0.1224, 0.8924], ["Sc", 0.5785, 0.4693, 0.5628], ["N", 0.2955, 0.4956, 0.9385], ["Sc", 0.962, 0.5355, 0.9227], ["Sc", 0.226, 0.6642, 0.8984], ["Sc", 0.1566, 0.5859, 0.6401], ["Sc", 0.3294, 0.261, 0.9116], ["Sc", 0.4742, 0.4979, 0.9576], ["O", 0.3028, 0.7427, 0.5068], ["O", 0.7811, 0.3178, 0.4893], ["O", 0.2576, 0.0618, 0.9484], ["Sc", 0.8997, 0.9299, 0.5491], ["O", 0.247, 0.182, 0.7345], ["N", 0.7692, 0.4946, 0.5621], ["Sc", 0.4702, 0.4775, 0.8414], ["O", 0.7546, 0.2151, 0.9046], ["O", 0.1191, 0.8963, 0.7243], ["Sc", 0.5475, 0.4471, 0.7166], ["Sc", 0.8024, 0.2906, 0.558], ["O", 0.4359, 0.3065, 0.6842], ["O", 0.5419, 0.6841, 0.9595], ["Sc", 0.4217, 0.9878, 0.6259]]}, "structure_after_r2scan": {"lattice_angstrom": [[10.88, 0.0, 0.0], [0.0, 10.88, 0.0], [0.0, 0.0, 30.278]], "sites_fractional": [["Si", 0.9721, 0.9953, 0.451], ["Si", 0.2679, 0.2617, 0.4554], ["Si", 0.0193, 0.5338, 0.4467], ["Si", 0.2424, 0.7216, 0.4533], ["Si", 0.5216, 0.0256, 0.4504], ["Si", 0.7257, 0.233, 0.4468], ["Si", 0.4848, 0.4627, 0.4474], ["Si", 0.781, 0.7859, 0.4537], ["Si", 0.122, 0.3712, 0.4101], ["Si", 0.3727, 0.1253, 0.4065], ["Si", 0.1293, 0.8795, 0.412], ["Si", 0.3801, 0.6189, 0.4065], ["Si", 0.6255, 0.3714, 0.3999], ["Si", 0.8681, 0.1235, 0.4026], ["Si", 0.6298, 0.8786, 0.4076], ["Si", 0.8784, 0.6413, 0.4032], ["Si", 0.9996, 0.2503, 0.3609], ["Si", 0.2492, 0.9984, 0.3616], ["Si", 0.0096, 0.7592, 0.3598], ["Si", 0.2483, 0.496, 0.3613], ["Si", 0.4954, 0.2463, 0.3581], ["Si", 0.7465, 0.9986, 0.3583], ["Si", 0.5033, 0.7507, 0.3617], ["Si", 0.754, 0.5057, 0.3596], ["Si", 0.125, 0.125, 0.3144], ["Si", 0.375, 0.375, 0.3144], ["Si", 0.125, 0.625, 0.3144], ["Si", 0.375, 0.875, 0.3144], ["Si", 0.625, 0.125, 0.3144], ["Si", 0.875, 0.375, 0.3144], ["Si", 0.625, 0.625, 0.3144], ["Si", 0.875, 0.875, 0.3144], ["Si", 0.0, 0.0, 0.2695], ["Si", 0.25, 0.25, 0.2695], ["Si", 0.0, 0.5, 0.2695], ["Si", 0.25, 0.75, 0.2695], ["Si", 0.5, 0.0, 0.2695], ["Si", 0.75, 0.25, 0.2695], ["Si", 0.5, 0.5, 0.2695], ["Si", 0.75, 0.75, 0.2695], ["Si", 0.125, 0.375, 0.2246], ["Si", 0.375, 0.125, 0.2246], ["Si", 0.125, 0.875, 0.2246], ["Si", 0.375, 0.625, 0.2246], ["Si", 0.625, 0.375, 0.2246], ["Si", 0.875, 0.125, 0.2246], ["Si", 0.625, 0.875, 0.2246], ["Si", 0.875, 0.625, 0.2246], ["Si", 0.0, 0.25, 0.1797], ["Si", 0.25, 0.0, 0.1797], ["Si", 0.0, 0.75, 0.1797], ["Si", 0.25, 0.5, 0.1797], ["Si", 0.5, 0.25, 0.1797], ["Si", 0.75, 0.0, 0.1797], ["Si", 0.5, 0.75, 0.1797], ["Si", 0.75, 0.5, 0.1797], ["Si", 0.125, 0.125, 0.1347], ["Si", 0.375, 0.375, 0.1347], ["Si", 0.125, 0.625, 0.1347], ["Si", 0.375, 0.875, 0.1347], ["Si", 0.625, 0.125, 0.1347], ["Si", 0.875, 0.375, 0.1347], ["Si", 0.625, 0.625, 0.1347], ["Si", 0.875, 0.875, 0.1347], ["Si", 0.9988, 0.9992, 0.0876], ["Si", 0.2497, 0.2522, 0.0893], ["Si", 0.003, 0.4982, 0.0881], ["Si", 0.249, 0.7519, 0.0894], ["Si", 0.5018, 0.9969, 0.0914], ["Si", 0.7474, 0.2504, 0.0903], ["Si", 0.4994, 0.5009, 0.0864], ["Si", 0.7521, 0.7464, 0.0887], ["Si", 0.1264, 0.3699, 0.0407], ["Si", 0.3793, 0.1247, 0.0481], ["Si", 0.1338, 0.8801, 0.0418], ["Si", 0.3608, 0.6216, 0.0417], ["Si", 0.6358, 0.3784, 0.041], ["Si", 0.8581, 0.1175, 0.0445], ["Si", 0.6172, 0.8661, 0.0456], ["Si", 0.878, 0.6235, 0.0422], ["Si", 0.9763, 0.2524, 0.0034], ["Si", 0.2916, 0.9882, 0.9978], ["Si", 0.0184, 0.7399, 0.9983], ["Si", 0.214, 0.5202, 0.9902], ["Si", 0.5173, 0.2305, 0.0037], ["Si", 0.7071, 0.0103, 0.9981], ["Si", 0.472, 0.7682, 0.9993], ["Si", 0.7912, 0.4745, 0.992], ["Sc", 0.1425, 0.8042, 0.5699], ["Sc", 0.7818, 0.6672, 0.7384], ["Sc", 0.9465, 0.9286, 0.7408], ["O", 0.1168, 0.2685, 0.8043], ["N", 0.8013, 0.2798, 0.6387], ["O", 0.1083, 0.7669, 0.6352], ["O", 0.5656, 0.918, 0.5824], ["O", 0.177, 0.6156, 0.7038], ["O", 0.9989, 0.352, 0.7082], ["O", 0.4459, 0.304, 0.9641], ["N", 0.9025, 0.3673, 0.9737], ["O", 0.9458, 0.7471, 0.5672], ["N", 0.9519, 0.5419, 0.6327], ["Sc", 0.0633, 0.1535, 0.5439], ["Sc", 0.3272, 0.5975, 0.7605], ["Sc", 0.2282, 0.1684, 0.6612], ["Sc", 0.4617, 0.8294, 0.5379], ["O", 0.4916, 0.6494, 0.5665], ["O", 0.3327, 0.5742, 0.6241], ["O", 0.2822, 0.9954, 0.669], ["Sc", 0.9385, 0.2254, 0.9094], ["N", 0.9138, 0.3962, 0.8742], ["Sc", 0.911, 0.7485, 0.6359], ["Sc", 0.7116, 0.393, 0.8974], ["Sc", 0.9379, 0.7038, 0.8328], ["O", 0.1429, 0.2633, 0.8921], ["O", 0.9061, 0.0911, 0.7063], ["O", 0.3774, 0.4062, 0.5591], ["Sc", 0.0548, 0.514, 0.7381], ["O", 0.3163, 0.7885, 0.7466], ["O", 0.7234, 0.9453, 0.9488], ["O", 0.8776, 0.1126, 0.5651], ["O", 0.993, 0.0546, 0.8855], ["N", 0.4827, 0.8285, 0.6639], ["Sc", 0.01, 0.2022, 0.7538], ["Sc", 0.3228, 0.583, 0.5516], ["Sc", 0.4624, 0.044, 0.8236], ["Sc", 0.753, 0.5198, 0.4926], ["O", 0.3213, 0.8599, 0.5805], ["O", 0.187, 0.378, 0.6437], ["O", 0.6297, 0.2554, 0.725], ["Sc", 0.2998, 0.2991, 0.7826], ["N", 0.28, 0.0152, 0.8295], ["O", 0.4776, 0.6111, 0.709], ["O", 0.6661, 0.3947, 0.8268], ["O", 0.9889, 0.3398, 0.5662], ["Sc", 0.4732, 0.1407, 0.7205], ["O", 0.058, 0.0417, 0.7822], ["N", 0.9116, 0.5806, 0.7791], ["O", 0.4559, 0.9832, 0.7558], ["O", 0.4718, 0.2039, 0.7888], ["Sc", 0.6532, 0.8882, 0.637], ["Sc", 0.4132, 0.2237, 0.5446], ["O", 0.0697, 0.9655, 0.5574], ["N", 0.8758, 0.8935, 0.4778], ["O", 0.9431, 0.5121, 0.4928], ["O", 0.7066, 0.6929, 0.6382], ["O", 0.9661, 0.8293, 0.9591], ["O", 0.1867, 0.4787, 0.7809], ["O", 0.3258, 0.3601, 0.8481], ["O", 0.0138, 0.1485, 0.9657], ["N", 0.0673, 0.6014, 0.8721], ["Sc", 0.8466, 0.4233, 0.812], ["O", 0.8759, 0.783, 0.7021], ["O", 0.0203, 0.1004, 0.4853], ["N", 0.76, 0.5416, 0.9412], ["O", 0.4281, 0.4297, 0.764], ["O", 0.5322, 0.4517, 0.8973], ["Sc", 0.6673, 0.2226, 0.7947], ["Sc", 0.2449, 0.977, 0.763], ["Sc", 0.0018, 0.3457, 0.6337], ["Sc", 0.1276, 0.4166, 0.8503], ["O", 0.3463, 0.1731, 0.6039], ["O", 0.3819, 0.362, 0.4657], ["Sc", 0.361, 0.3882, 0.6262], ["Sc", 0.5012, 0.6552, 0.6395], ["Sc", 0.4932, 0.8075, 0.7314], ["O", 0.6485, 0.7706, 0.767], ["O", 0.607, 0.1209, 0.9808], ["N", 0.1002, 0.6226, 0.9721], ["N", 0.5584, 0.8891, 0.8793], ["Sc", 0.1205, 0.106, 0.8414], ["O", 0.5635, 0.4571, 0.6347], ["O", 0.4025, 0.6209, 0.8186], ["N", 0.5895, 0.2663, 0.5686], ["O", 0.5602, 0.4944, 0.4932], ["O", 0.8355, 0.922, 0.6207], ["O", 0.2433, 0.2123, 0.5066], ["O", 0.6197, 0.1359, 0.465], ["Sc", 0.8048, 0.3109, 0.7101], ["O", 0.7781, 0.7374, 0.8656], ["O", 0.133, 0.6211, 0.4637], ["Sc", 0.9636, 0.5436, 0.5594], ["Sc", 0.6045, 0.24, 0.6347], ["O", 0.1469, 0.6025, 0.5679], ["Sc", 0.7011, 0.8644, 0.823], ["Sc", 0.8923, 0.0959, 0.6378], ["O", 0.7296, 0.4899, 0.7074], ["Sc", 0.2273, 0.8103, 0.6858], ["N", 0.3921, 0.8845, 0.9755], ["Sc", 0.36, 0.9438, 0.9075], ["Sc", 0.6289, 0.0672, 0.9036], ["O", 0.8767, 0.8481, 0.7958], ["Sc", 0.6677, 0.7756, 0.9188], ["O", 0.5699, 0.0683, 0.6589], ["Sc", 0.7591, 0.5107, 0.6336], ["O", 0.4636, 0.9748, 0.4964], ["O", 0.1983, 0.8509, 0.9067], ["N", 0.8448, 0.2671, 0.7762], ["O", 0.7176, 0.7007, 0.4916], ["O", 0.663, 0.0585, 0.8263], ["Sc", 0.0685, 0.9721, 0.9373], ["O", 0.0636, 0.1603, 0.6313], ["O", 0.4498, 0.1237, 0.8921], ["Sc", 0.571, 0.4615, 0.5608], ["N", 0.2888, 0.4935, 0.9398], ["Sc", 0.9487, 0.5247, 0.9248], ["Sc", 0.1968, 0.6672, 0.9119], ["Sc", 0.1492, 0.5765, 0.6386], ["Sc", 0.3252, 0.2743, 0.9094], ["Sc", 0.4719, 0.5004, 0.9549], ["O", 0.304, 0.7336, 0.5039], ["O", 0.7754, 0.3122, 0.4892], ["O", 0.2469, 0.0577, 0.9509], ["Sc", 0.8922, 0.923, 0.5482], ["O", 0.2654, 0.1684, 0.7319], ["N", 0.7615, 0.4877, 0.5613], ["Sc", 0.4772, 0.4681, 0.8335], ["O", 0.7463, 0.2128, 0.9038], ["O", 0.1126, 0.8884, 0.7235], ["Sc", 0.5405, 0.4366, 0.7108], ["Sc", 0.7952, 0.2824, 0.5569], ["O", 0.4334, 0.2912, 0.6771], ["O", 0.5342, 0.6865, 0.9583], ["Sc", 0.4126, 0.9755, 0.6227]]}, "definitions": "The barrier for holes is the channel's valence edge less the insulator's, and that for electrons is the insulator's conduction edge less the channel's. By our own rule, the glass's valence edge passes over one filled level for every 20 anions, which in oxides usually puts it 0.2 to 0.7 eV under the highest, and with nitrogen can put it further. Its conduction edge passes over up to as many empty levels that are spread over fewer than ten atoms.", "run_times": ["r²SCAN and HSE06 on the channel's crystal in our DFT code (8 atoms): 26 s on 16 vCPUs (Intel Xeon).", "melt, quench and vibrations of the glass with PET-MAD, 6 runs (111 atoms): 2,150 to 3,052 s each on 4 vCPUs (AMD EPYC).", "r²SCAN relaxation of the glass in our DFT code, 6 runs (111 atoms): 110 to 564 s each on 16 vCPUs (AMD EPYC).", "levels of the glass in our DFT code, once with HSE06 and twice with dielectric-dependent PBE0, 6 runs (111 atoms): 247 to 531 s each on 16 vCPUs (AMD EPYC).", "melt and quench of the insulator on the channel with PET-MAD, 10 runs (223 atoms): 860 to 1,431 s each on 16 vCPUs (AMD EPYC, Intel Xeon).", "r²SCAN relaxation of the stack in our DFT code, 10 runs (223 atoms): 132 to 344 s each on 16 vCPUs (Intel Xeon)."]}